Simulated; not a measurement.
{"title": "Selective deposition: MoCl₅ [molybdenum pentachloride] on a layer of the inhibitor aniline on bare Pt(111)", "layer": {"each_molecule_binds_by": "aniline → aniline*", "molecules_in_the_full_cell": 3, "molecules_per_nm2": 1.8, "note": "The layer is taken as given here, whether or not it would form and last at a process's temperature."}, "notation": "A star marks what is bound to the surface, and an inhibitor's group is written as its formula in square brackets.", "series": [{"series": "Selective deposition: MoCl₅ [molybdenum pentachloride] on a layer of aniline on each surface", "what_changes": "the surface"}, {"series": "Selective deposition: each precursor on a layer of aniline on bare Pt(111)", "what_changes": "the precursor"}, {"series": "Selective deposition: MoCl₅ [molybdenum pentachloride] on a layer of each inhibitor on bare Pt(111)", "what_changes": "the inhibitor"}], "method": {"slab": "The slab was cut from the bulk crystal, with 4 atomic layers. The lowest 2 are held at the bulk's places. Its pattern was then repeated in a wider cell. Learned potentials proposed the layer's packing. For this record DFT relaxed all but the 50 held atoms of the slab's 142 (Pt₁₀₀C₁₈H₂₁N₃), in a periodic cell of 13.88 by 13.88 Å at 120° (1.67 nm²) that is 27.5 Å high. Those atoms and that height are the full layer's.", "dft": "Plane-wave PAW DFT, with a cutoff of 570 eV (around which the plane waves fade out), a 2×2 mesh of k-points shifted from Γ by 0.5 and 0.5 of a step, Gaussian smearing of 0.2 eV and a dipole correction. Each gas is one molecule in a box, at the same cutoff. Structures were converged on r²SCAN+rVV10's own forces, to 0.05 eV/Å, or at worst 0.1, unless a doubt says otherwise, by our optimiser, in which a learned potential only chooses the next point. Each energy is then a single point with a search for lower electronic states, magnetic ones included. The values in optB88-vdW and rev-vdW-DF2 are such single points on r²SCAN+rVV10's structures, and not those methods' own minima or saddles.", "search": "The structures were proposed by the potential PET-MAD (PET-MAD-S 1.6, learned from r²SCAN without spin), with D3(BJ) added. For binding, the whole precursor was dropped on the layer from up to 32 starts, and the lowest were briefly annealed with the layer. A reaction's own start counts as bound too, unless the potential's way in to it has a hump that would hinder it. A lower start behind such a hump is noted, or listed as a reaction if it binds by over 1.8 eV. Each search's energies count from the lowest, in DFT, of a few forms of the layer alone, among them any lower one that it had itself made. These reactions were searched, unless a note says otherwise: the sort that is fastest on the clean face and up to two others, at the roomiest places that the layer leaves, and the likeliest of a few sorts of attack on the inhibitor. For each, the precursor was lowered into the layer from up to 32 starts, held with its bonds half made, and annealed. The lowest structures were climbed to saddles, or scanned along those bonds. Where the top was low, the precursor was also drawn back out by stages, to look for a higher point on its way in. DFT then converged the best path's top and its products, but didn't follow the path between them. A saddle has a negative curvature in DFT along the reacting bonds, and may have soft unstable motions besides. Where none was reached, the top is a structure that springs held, without the springs' energy, which can lie above or below the true saddle. Where the way in has a top too, the values are for the one whose free energy at 500 K is estimated to be higher, and each rate takes whichever is higher by its own method and temperature. A second learned potential also annealed some of the best structures, and its structure is used where DFT found that clearly lower. A lower pose or path, or another reaction altogether, may exist.", "states": "All of these are r²SCAN+rVV10's, unless a key names another method. An atom's number is its place in the cell, and a bonded neighbour is any atom within about 1.3 times the sum of the covalent radii, which at a saddle can be a mere contact. Energies count from the surface before the step, with any arriving gas far away. Atoms' moments are Hirshfeld's. The dipole is the whole cell's, and is positive where its positive end is on top. The room above a site is the mean distance to the inhibitors' nearest heavy atom from points 1.5, 3 and 4.5 Å above it, each counted up to 6 Å. Positions are those of the precursor and the atoms that hold it, with the vacuum along +z.", "rates": "Rates are by transition-state theory, from each named method's energies on r²SCAN+rVV10's structures, with a value for each temperature. The spread is the range of the methods' logarithms. rev-vdW-DF2 and optB88-vdW are close kin, so their agreement shows little. Gases are ideal, with their translation, rigid rotation, symmetry number and spin. Vibrations from the clean face are r²SCAN+rVV10's harmonic ones for the same sort of state without the inhibitor, so they leave out any entropy that crowding takes. Estimated vibrations come from a rule of ours, which turns a gas's rigid motions into soft vibrations and is fitted to calculated ones, so their prefactors are only typical ones. On 919 calculated states, most of them outside that fit, it misses the free energy's thermal part by 12% on average (about 13-fold in a rate at 280 °C), and by far more with bulky ligands, so it's shifted to match a like calculated state where there is one. Every site is taken to cover 0.2 nm², to match the calculated one, to ignore its neighbours and to trap each molecule that strikes it while it's empty. Desorption follows from that by detailed balance. “At once” marks a constant over kT/h, about 10¹³ s⁻¹, where this theory fails and no spread is given. A reaction's rate is how fast an unreacted site is converted for good, if that were its only reaction. A product can fall back until its by-product leaves, or until a further step uses it up, which is assumed to take a second. Only the time that a site spends unreacted is counted, so a rate can exceed that step's. The rate includes the wait for a molecule, so it can't exceed the collisions, and methods that all reach that limit may still differ on the barrier. Tunnelling, other conformers and a weakly bound molecule's free gliding are left out, so the spread isn't the whole error. These are single steps on an ideal face, and not rates of growth."}, "known_errors": ["This method's transition states missed our check against measurements: r²SCAN+rVV10 put 18 of 19, mostly of small molecules on silicon and metals, lower against the gas than experiments do, and was off by 0.38 eV on average (76% of their mean size, or 3.7 decades in a rate at 250 °C), and rev-vdW-DF2 by 0.30 eV (59%). A second check judged r²SCAN+rVV10's mean errors by pass marks that we fixed beforehand. Its measurements are mostly of small molecules, and its desorptions mostly of weakly bound ones, near 200 K. The 55 free-energy barriers to desorption from metals were 22% off, mostly too high, which passes, but is no better than guessing one value for all (rev-vdW-DF2 was 30% off, mostly too low, and misses). Without Au and Ag r²SCAN+rVV10's error is 32%, which would miss. The 31 on bare oxides and graphite were 18% off, which passes (rev-vdW-DF2 was 29% off, and misses). The 20 prefactors of desorption were 1.5 decades off, mostly too high, which only just passes, but is no better than guessing one value for all. The 16 free-energy barriers to a first reaction on metals were 26% off, mostly too low, which misses (rev-vdW-DF2 was 26% off, mostly too low, and misses). The 14 free-energy barriers to a layer's decomposition on metals were 51% off, mostly too high, which misses, and is no better than guessing one value for all (rev-vdW-DF2 was 50% off, and misses). The worst was four times too high, in a perfect layer that left its fragments no free site, and 3 more layers gave no value. The 10 chances that a precursor reacts at a collision were 4.2 decades off, too high in 8, which misses, and is no better than guessing one value for all (rev-vdW-DF2 was 4.0 decades off, too high in 8, and misses). About half of those references are our estimates from the dose that saturates a face, whereas the calculation is for its best site. The 12 chances that H₂ or CH₄ reacts at a collision with a metal were 1.6 decades off, too high in 12, which passes (rev-vdW-DF2 was 1.0 decades off, too high in 10, and passes). The 43 full layers' densities were 27% off, which misses. On metals the outcome was right for 42 of 43 molecules that react on heating, and 18 of 27 that leave whole, which misses. Another 5 of its slowest cases hadn't ended. No rate was checked for a precursor of Mo, Ru or Hf, on a native oxide, or for any precursor on a layer.", "The layer is one packing in a small periodic cell, on an ideal slab, and a missing molecule repeats in every cell. A real layer has a range of gaps, and boundaries and dirt, and can spread aside to make room. A co-reactant can also change it, as by hydrolysing a silane's remaining ligands. So these numbers don't say whether a real film grows. No barrier in a layer has been checked against a measurement.", "Forty cases on layers were searched again, from another seed and with twice the effort. In r²SCAN+rVV10, 76 bound states moved by 0.06 eV on average (5% of the binding), and three were lower by 0.2 to 0.9 eV. 126 reactions' tops moved by 0.15 eV (13% of their mean distance from the gas's level): 12 were lower by 0.2 to 1.3 eV, and 14 higher by 0.2 to 1.0. So the fastest rate at 250 °C moved over a hundredfold on 17 of 75 faces. Both searches share their potentials and their rules for sites, and can miss the same path.", "Outside the rates, energies are electronic ones, extrapolated to no smearing, with no zero-point, thermal or entropy terms and no spin–orbit coupling. They hold for this slab and coverage, and the slab's size wasn't varied for this case.", "These are calculated steps on ideal slabs, and no forecast of whether or where a film grows, even where the methods agree. A rule that we built on such steps called 22 of 50 published cases of selective deposition rightly (44%), where always saying “no selectivity” gets 25."], "on_the_full_layer": {"the_layer_alone": {"room_above_the_roomiest_site_Å": 3.3, "work_function_eV": 3.66, "dipole_e_Å": 2.0}, "binding": {"value": {"quantity": "adsorption energy of the whole precursor, which is negative where it binds", "eV": {"r²SCAN+rVV10": -2.45, "optB88-vdW": -2.27, "rev-vdW-DF2": -2.0}, "agreement": "The slab's 3 methods with dispersion agree on the sign, and span 0.45 eV, or 18% of r²SCAN+rVV10's value."}, "held_by": "bonding of its Mo to an inhibitor's N and hydrogen bonding of its Cl to an inhibitor's H", "shortest_distances_Å": {"its Cl to an inhibitor's H": 2.23, "its Mo to an inhibitor's N": 2.3}, "height_of_its_Mo_above_the_undisturbed_layer's_highest_heavy_atom_Å": 1.9, "bader_charge_of_the_bound_molecule_e": -0.92}, "reactions": [{"sort": "scission of its Mo–Cl bond", "equation": "MoCl₅ → MoCl₄* + Cl*", "outcome": "Its products didn't keep their bonds as DFT relaxed them."}], "not_searched": ["No further reaction was searched, since in the learned potential the precursor reacts freely with the face itself."], "rates": {"celsius": [250, 400, 550], "gas_pressure_Pa": 10, "log10_collisions_with_a_site_per_second": [4.1, 4.1, 4.0], "the_whole_molecule": {"vibrations": "estimated", "entropy_of_adsorption_J_per_mol_K_at_400_C_and_1_bar": -197, "desorption": {"log10_prefactor_per_second_at_400_C": 18.2, "arrhenius_activation_energy_eV_at_400_C": {"r²SCAN+rVV10": 2.37, "rev-vdW-DF2": 1.92, "optB88-vdW": 2.19}, "log10_rate_constant_per_second": {"r²SCAN+rVV10": [-4.7, 0.4, 3.6], "rev-vdW-DF2": [-0.3, 3.8, 6.4], "optB88-vdW": [-2.9, 1.8, 4.8], "spread": [4.4, 3.4, 2.8]}}, "log10_share_of_sites_taken_if_it_did_not_react": {"r²SCAN+rVV10": [0.0, 0.0, -0.1], "rev-vdW-DF2": [0.0, -0.2, -2.4], "optB88-vdW": [0.0, 0.0, -0.8], "spread": [0.0, 0.2, 2.3]}}}, "notes_on_the_results": {"doubts": ["No reaction with lasting products was found, which doesn't show that there is none."]}}, "on_the_layer_with_one_molecule_missing": {"the_layer_alone": {"room_above_the_roomiest_site_Å": 5.9, "work_function_eV": 4.1, "dipole_e_Å": 1.59}, "binding": {"value": {"quantity": "adsorption energy of the whole precursor, which is negative where it binds", "eV": {"r²SCAN+rVV10": -3.8, "optB88-vdW": -3.03, "rev-vdW-DF2": -2.96}, "agreement": "The slab's 3 methods with dispersion agree on the sign, and span 0.84 eV, or 22% of r²SCAN+rVV10's value."}, "held_by": "bonding of its Mo to the face's Pt, bonding of its Cl to the face's Pt and hydrogen bonding of its Cl to an inhibitor's H", "shortest_distances_Å": {"its Cl to the face's Pt": 2.43, "its Mo to the face's Pt": 2.56}, "height_of_its_Mo_above_the_undisturbed_layer's_highest_heavy_atom_Å": -0.5, "bader_charge_of_the_bound_molecule_e": -0.83}, "reactions": [{"sort": "scission of its Mo–Cl bond", "equation": "MoCl₅ → MoCl₄* + Cl*", "outcome": "DFT converged a saddle, which in the learned potential leads from the whole precursor to the products. On the way in between the inhibitors, the potential found no hump that lay above both its own top of the reaction and a level 1.1 eV under the gas.", "values": [{"quantity": "energy of the saddle, from the layer and the gas apart", "eV": {"r²SCAN+rVV10": -3.56, "optB88-vdW": -2.91, "rev-vdW-DF2": -2.88}, "agreement": "The slab's 3 methods with dispersion agree on the sign, and span 0.68 eV, or 19% of r²SCAN+rVV10's value."}, {"quantity": "barrier, from the bound precursor to the saddle", "eV": {"r²SCAN+rVV10": 0.24, "optB88-vdW": 0.12, "rev-vdW-DF2": 0.08}, "agreement": "The slab's 3 methods with dispersion span 0.16 eV, or 67% of r²SCAN+rVV10's value."}, {"quantity": "that top less the same reaction's on the clean face, each from its own reactants apart, in its own cell and at its own best site, which needn't be the same one", "eV": {"r²SCAN+rVV10": -0.46, "optB88-vdW": -0.57, "rev-vdW-DF2": -0.52}, "agreement": "The slab's 3 methods with dispersion agree on the sign, and span 0.11 eV, or 24% of r²SCAN+rVV10's value."}, {"quantity": "reaction energy with all the products on the surface, from the layer and the gas apart", "eV": {"r²SCAN+rVV10": -3.72, "optB88-vdW": -3.19, "rev-vdW-DF2": -3.1}, "agreement": "The slab's 3 methods with dispersion agree on the sign, and span 0.62 eV, or 17% of r²SCAN+rVV10's value."}], "notes": ["optB88-vdW's values are less sure, since the program warned of the products on the surface (uncompensated moments).", "rev-vdW-DF2's values are less sure, since the program warned of the products on the surface (uncompensated moments)."], "states": [{"state": "the reaction's top", "energy_eV": -3.56, "lengths_Å": {"Mo129–Cl130": 3.18, "Mo129–Pt79": 2.48, "Cl130–Pt97": 3.54}, "height_of_its_Mo_above_the_undisturbed_layer's_highest_heavy_atom_Å": -0.7, "bonded_neighbours_Å": {"Pt79": "Mo129 2.48, 9 Pt at 2.76 to 2.88", "Pt97": "9 Pt at 2.69 to 2.81", "Mo129": "Cl133 2.31, Cl134 2.38, Cl131 2.44, Cl132 2.55, Pt79 2.48, Pt83 2.79, Pt80 2.82", "Cl130": "Pt77 2.36"}, "bader_charges_e": {"Pt79": -0.19, "Pt97": -0.04, "Mo129": 1.69, "Cl130": -0.5}, "moments_muB": {"cell": 0.16, "Pt79": -0.01, "Pt97": 0.0, "Mo129": 1.2, "Cl130": 0.01}, "work_function_eV": 4.64, "dipole_e_Å": 1.11}, {"state": "the products on the surface", "energy_eV": -3.72, "lengths_Å": {"Mo129–Cl130": 4.1, "Mo129–Pt79": 2.5, "Cl130–Pt97": 3.89}, "height_of_its_Mo_above_the_undisturbed_layer's_highest_heavy_atom_Å": -0.7, "bonded_neighbours_Å": {"Pt79": "Mo129 2.50, 9 Pt at 2.75 to 2.89", "Pt97": "9 Pt at 2.69 to 2.84", "Mo129": "Cl133 2.29, Cl134 2.36, Cl131 2.43, Cl132 2.52, Pt79 2.50, Pt83 2.64, Pt80 2.88", "Cl130": "Pt77 2.39"}, "bader_charges_e": {"Pt79": -0.19, "Pt97": -0.05, "Mo129": 1.72, "Cl130": -0.5}, "moments_muB": {"cell": -0.04, "Pt79": -0.01, "Pt97": 0.0, "Mo129": 1.06, "Cl130": 0.0}, "work_function_eV": 4.69, "dipole_e_Å": 1.05}], "positions_Å": {"the reaction's top": "Pt77 1.39 3.96 12.87; Pt79 2.78 1.55 12.88; Pt80 4.21 3.96 12.91; Pt82 4.15 -0.91 12.90; Pt83 5.66 1.51 12.92; Pt97 0.03 1.57 12.78; Mo129 3.92 2.10 15.01; Cl130 1.25 3.82 15.22; Cl131 4.51 4.45 15.36; Cl132 3.85 -0.44 15.22; Cl133 3.28 1.96 17.23; Cl134 6.25 1.72 15.38"}}], "not_searched": ["No further reaction was searched, since in the learned potential the precursor reacts freely with the face itself."], "note_on_the_rates": "The bound precursor hardly leaves at these temperatures, so its metal is taken up however slowly it then reacts.", "rates": {"celsius": [250, 400, 550], "gas_pressure_Pa": 10, "log10_collisions_with_a_site_per_second": [4.1, 4.1, 4.0], "the_whole_molecule": {"vibrations": "estimated", "entropy_of_adsorption_J_per_mol_K_at_400_C_and_1_bar": -197, "desorption": {"log10_prefactor_per_second_at_400_C": 18.2, "arrhenius_activation_energy_eV_at_400_C": {"r²SCAN+rVV10": 3.72, "rev-vdW-DF2": 2.88, "optB88-vdW": 2.95}, "log10_rate_constant_per_second": {"r²SCAN+rVV10": [-17.7, -9.7, -4.6], "rev-vdW-DF2": [-9.6, -3.4, 0.5], "optB88-vdW": [-10.3, -3.9, 0.1], "spread": [8.1, 6.3, 5.1]}}, "log10_share_of_sites_taken_if_it_did_not_react": {"r²SCAN+rVV10": [0.0, 0.0, 0.0], "rev-vdW-DF2": [0.0, 0.0, 0.0], "optB88-vdW": [0.0, 0.0, 0.0], "spread": [0.0, 0.0, 0.0]}}, "reactions": [{"equation": "MoCl₅ → MoCl₄* + Cl*", "note": "By r²SCAN+rVV10 at 250 °C its product mostly falls back, so its rate rests on the assumed further step, and would be higher if that is quicker, as when its parts move apart on the metal or one of them desorbs.", "vibrations": "from the clean face and estimated", "over_its_transition_state_from_the_bound_molecule": {"log10_prefactor_per_second_at_400_C": 13.2, "arrhenius_activation_energy_eV_at_400_C": {"r²SCAN+rVV10": 0.29, "rev-vdW-DF2": 0.14, "optB88-vdW": 0.18}, "log10_rate_constant_per_second": {"r²SCAN+rVV10": [10.4, 11.0, 11.4], "rev-vdW-DF2": [11.9, 12.2, 12.4], "optB88-vdW": [11.5, 11.9, 12.1], "spread": [1.5, 1.2, 1.0]}}, "log10_reverse_rate_constant_per_second": {"r²SCAN+rVV10": [11.0, 11.3, 11.5], "rev-vdW-DF2": [10.4, 10.8, 11.1], "optB88-vdW": [9.8, 10.4, 10.8], "spread": [1.2, 0.9, 0.7]}, "log10_rate_of_first_reaching_its_product_per_site_per_second": {"r²SCAN+rVV10": [4.1, 4.1, 4.0], "rev-vdW-DF2": [4.1, 4.1, 4.0], "optB88-vdW": [4.1, 4.1, 4.0], "spread": [0.0, 0.0, 0.0]}, "log10_rate_per_site_per_second": {"r²SCAN+rVV10": [-0.6, -0.3, -0.1], "rev-vdW-DF2": [1.5, 1.3, 1.2], "optB88-vdW": [1.7, 1.5, 1.3], "spread": [2.3, 1.8, 1.4]}}]}}, "run_times": ["annealing of the layer with the learned potential PET-MAD and D3(BJ), 2 runs (128 to 142 atoms): 347 to 363 s each on 16 vCPUs (Intel Xeon).", "search for the precursor's poses on the layer with the learned potential PET-MAD and D3(BJ), 2 runs (134 to 148 atoms): 579 to 686 s each on 16 vCPUs (AMD EPYC, Intel Xeon).", "search for the precursor's reaction in the layer with the learned potential PET-MAD and D3(BJ), 2 runs (134 to 148 atoms): 2,680 to 3,824 s each on 16 vCPUs (AMD EPYC, Intel Xeon).", "r²SCAN+rVV10 relaxation of a molecule in the DFT code, with the learned potential PET-MAD choosing the steps (6 atoms): 93 s on 8 vCPUs (AMD EPYC).", "r²SCAN+rVV10 single point of a molecule in the DFT code, with a search for lower electronic states (6 atoms): 97 s on 8 vCPUs (AMD EPYC).", "r²SCAN+rVV10 relaxation, with the learned potential PET-MAD choosing the steps, 6 runs (134 to 148 atoms): 992 to 3,664 s each on 32 vCPUs (AMD EPYC, Intel Xeon).", "anneals by molecular dynamics, and relaxations with a learned potential, and not DFT, 4 runs (134 to 148 atoms): 155 to 202 s each on one shared H100.", "r²SCAN+rVV10 single point, with a search for lower electronic states, 6 runs (134 to 148 atoms): 696 to 2,541 s each on 32 vCPUs (AMD EPYC, Intel Xeon).", "r²SCAN+rVV10 relaxation, with the learned potential PET-MAD choosing the steps, 3 runs (128 to 142 atoms): 98 to 234 s each on 16 vCPUs (AMD EPYC, Intel Xeon).", "r²SCAN+rVV10 single point, with a search for lower electronic states, 2 runs (128 to 142 atoms): 1,891 to 1,987 s each on 16 vCPUs (AMD EPYC).", "r²SCAN+rVV10 search for a saddle in the DFT code, with the learned potential PET-MAD choosing the steps, 3 runs (134 to 148 atoms): 1,699 to 1,903 s each on 32 vCPUs (Intel Xeon).", "rev-vdW-DF2 single point, with a search for lower electronic states, 2 runs (128 to 142 atoms): 1,077 to 3,135 s each on 16 vCPUs (Intel Xeon).", "optB88-vdW single point, with a search for lower electronic states, 2 runs (128 to 142 atoms): 1,463 to 2,357 s each on 16 vCPUs (Intel Xeon).", "rev-vdW-DF2 single point of a molecule in the DFT code, with a search for lower electronic states (6 atoms): 44 s on 8 vCPUs (AMD EPYC).", "optB88-vdW single point of a molecule in the DFT code, with a search for lower electronic states (6 atoms): 38 s on 8 vCPUs (AMD EPYC).", "rev-vdW-DF2 single point, with a search for lower electronic states, 6 runs (134 to 148 atoms): 320 to 1,374 s each on 32 vCPUs (AMD EPYC, Intel Xeon).", "optB88-vdW single point, with a search for lower electronic states, 6 runs (134 to 148 atoms): 311 to 1,583 s each on 32 vCPUs (AMD EPYC)."]}